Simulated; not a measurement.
{"formula": "Fe2NiAl", "space_group": "Immm", "property": "orbital make-up of the electronic states", "method": {"name": "r²SCAN, with Löwdin's projections of the states", "program": "our DFT code", "known_error": "In our tests on 61 crystals, our DFT code and VASP agreed within 0.05 eV on a centre and 1 point on a share nine times in ten, but another choice of orbitals often changes a share by 10 to 60% of itself, and typically moves a centre by 0.1 eV, or by 0.3 for an early metal's d and 0.7 for a metal's p."}, "notes": ["Our DFT code projects the states on free atoms' orbitals, made orthogonal by Löwdin's method, and our own script averages over energy, so counts and shares are approximate.", "A shell's centre is the mean energy of the middle 80% of its filled states, over all its element's atoms, and its marks are the means around their 10% and 90% points. Its count includes its share of the bonds, so a formally empty shell has one too.", "Energies are from the Fermi level, and states are counted down to −12 eV, or −17 for Al 3p. A shell may have gaps between its marks, so its centre is a mean and needn't be a level. Weight in a distant band can pull a mark far out, and the centre too.", "Densities of states are of both spins, and are converged to about 5%, except beside narrow peaks and in dips. Those at the Fermi level are averaged over about 0.1 eV, so beside a steep edge they take in its tail.", "The rest of the states lies in shells that aren't named, such as most elements' outer s, or in no orbital, as between the atoms. Most metals' empty p shells aren't projected on, so their neighbours' counts and shares take in part of that weight.", "The remaining notes are on the crystal's structure and ground state.", "r²SCAN puts the magnetic metals Cr, Fe and Co too low in energy beside many of their compounds, so one that has been made can seem unstable, most of all where that element is among its competing phases.", "r²SCAN can give a metal moments that are too large, or that the real one lacks, and can choose the wrong order."], "caution": "The crystal's structure or ground state is in some doubt; see the notes after the results.", "values": {"filled_shells": {"Fe 3d": {"electrons_per_atom": 6.7, "centre_eV": -2.71, "lower_mark_eV": -4.7, "upper_mark_eV": -0.9}, "Ni 3d": {"electrons_per_atom": 8.9, "centre_eV": -2.44, "lower_mark_eV": -4.1, "upper_mark_eV": -1.0}, "Al 3p": {"electrons_per_atom": 2.6, "centre_eV": -4.04, "lower_mark_eV": -7.2, "upper_mark_eV": -1.1}}, "states_at_the_fermi_level_per_eV_per_atom": 0.52, "mean_states_per_eV_per_atom_in_ranges_from_the_fermi_level": {"−1.5 to 0 eV": 0.89, "−0.3 to 0 eV": 0.57, "0 to 0.3 eV": 0.5, "0 to 1.5 eV": 0.59}, "shares_at_the_fermi_level_percent": {"Fe 3d": 48, "Ni 3d": 27, "Al 3p": 11, "the rest": 14}, "states_at_the_fermi_level_per_eV_per_atom_of_its_element": {"Fe 3d": 0.5, "Ni 3d": 0.57, "Al 3p": 0.23}}, "structure": {"cell": {"a": 2.957, "b": 3.917, "c": 8.18}, "sites": [["Fe", "4i", 0, 0, 0.2443], ["Ni", "2b", 0, 0.5, 0.5], ["Al", "2d", 0.5, 0, 0.5]], "relaxed_in": "r²SCAN", "starting_structure": "a calculated one from the Alexandria database"}, "ground_state": {"method": "r²SCAN", "program": "our DFT code", "energy_above_hull_meV_per_atom": 75, "magnetic_order": "ferromagnetic"}, "notes_on_the_results": {"notes": ["Within 1.5 eV of the Fermi level the density of states, per eV and atom and averaged over about 0.1 eV, is highest (1.42) at the lower end of that range. Within 1.5 eV of the Fermi level it is lowest (0.46) at +0.70 eV.", "The remaining notes are on the crystal's structure and ground state.", "Another structure of this formula, one from OQMD in space group F-43m, lies 26 meV per atom below the crystal."]}, "run_times": {"this_property": ["Our DFT code, r²SCAN single point with density of states (4 atoms, 13×13×13 k-mesh, 24×24×24 k-mesh for the density of states, spin-polarised): 54 s on 16 vCPUs (Intel Xeon)."]}}